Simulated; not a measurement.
{"formula": "YbCoC2", "space_group": "Amm2", "property": "surface energy and work function", "of": {"face": "(0 1 1)", "terminations": ["half a plane of Yb, with C at 0.53 Å beneath it as cut", "half a plane of Yb, with Co at 1.38 Å beneath it as cut"]}, "method": {"name": "r²SCAN on a slab", "program": "dft", "known_error": "In our r²SCAN tests on four faces of Fe and Ni, work functions were 0.25 to 1.0 eV too low, and Fe's mean surface energy matched measurement; other magnets' are untested."}, "notes": ["The slab was started in the crystal's magnetic order, and no other was tried at the face.", "Its f electrons can settle in other orbitals than the crystal's, which isn't checked directly. In our tests that moved a metal's surface energy by about 0.1 J/m², and made an oxide's far too high.", "The surface stress is rough: in our test on one face of a metal, it went from 0.8 to 1.9 N/m with the mesh and the thickness.", "The moments are sizes, for each element's outermost atoms, however deep those lie. Each is within a sphere whose radius is about 0.4 of its atom's shortest bond, so a change in that bond at the face changes the value by that alone.", "The cut leaves half of one plane on each side, and a face that ends in a whole plane can have very different values.", "The cut breaks 30.4 Yb–C (2.61 to 2.63 Å), 22.8 Yb–Co (2.89 to 2.93 Å) and 7.6 Co–C (1.90 Å) bonds per nm², for the two new faces together.", "The slab's two sides differ, so its energy and stress are their means, and any pair of numbers is in the order of the terminations.", "The slab is bare and stoichiometric. A learned potential (PET-OMat) chose its cut and starting positions, from which r²SCAN relaxed it, with its middle held. A reconstruction may have been missed, and no other thickness was tried.", "The values leave out spin–orbit coupling.", "The remaining notes are on the crystal's structure and ground state.", "r²SCAN binds trivalent Yb too weakly, by about 0.6 eV for each Yb atom beyond its usual error, and divalent YbCl₂ by 0.4, in our tests against measurement. It also puts Yb's filled 4f levels too high, which narrows the gap of a compound of divalent Yb or closes it.", "r²SCAN can give a metal moments that are too large, or that the real one lacks, and can choose the wrong order."], "caution": "Some of these results are doubtful; see the notes after them.", "values": {"mean_surface_energy_J_per_m2": 2.4, "work_function_eV": [2.44, 2.77], "mean_tensile_surface_stress_averaged_over_directions_N_per_m": -1.0, "outer_atoms_move_out_from_slab_middle_A": [{"Yb": -0.05}, {"Yb": -0.01}], "moment_within_spheres_of_topmost_atoms_μB": [{"Yb": 0.43, "Co": 1.05}, {"Yb": 0.21, "Co": 1.15}], "their_moment_within_spheres_in_the_crystal_μB": [{"Yb": 0.45, "Co": 0.5}, {"Yb": 0.45, "Co": 0.5}]}, "structure": {"cell": {"a": 3.562, "b": 4.468, "c": 5.877}, "sites": [["Yb", "2a", 0, 0, 0], ["Co", "2b", 0.5, 0, 0.387], ["C", "4e", 0.5, 0.1539, 0.6978]], "relaxed_in": "r²SCAN", "starting_structure": "a calculated one from the Materials Project", "slab": {"atoms": 24, "thickness_A": 10.7, "surface_cell": {"a": 3.69, "b": 7.12, "gamma": 90.0}}}, "ground_state": {"method": "r²SCAN", "program": "dft", "energy_above_hull_meV_per_atom": 0, "magnetic_order": "ferromagnetic"}, "notes_on_the_results": {"notes": ["Those differ slightly, which adds to the error of any difference between the runs, and can by itself fail a check.", "Another cut of this face gives 2.01 J/m², as the mean of its two sides.", "The remaining notes are on the crystal's structure and ground state.", "Spin–orbit coupling takes the ground state's density of states at the Fermi level from 0.44 to 0.57 per eV per atom."]}, "run_times": {"this_property": ["The learned potential PET-OMat, first guess at the structure, which DFT may not use (4 atoms): 10 s on 4 vCPUs (AMD EPYC).", "The learned potential PET-OMat, screening and relaxations of candidate slabs, 3 runs (at most 96 atoms): from 34 s (1 face) to 2.2 min (12 faces) on 16 vCPUs (AMD EPYC), summing to 3.5 min.", "r²SCAN relaxation in a fixed cell, 4 runs (spin-polarised, cell with vacuum): from 39 s (12 atoms, 110 k-points, 6 steps) to 2.6 min (32 atoms, 63 k-points, 5 steps) on 16 vCPUs (AMD EPYC), summing to 7.6 min.", "r²SCAN single point, 7 runs (spin-polarised): from 33 s (4 atoms, 4,560 k-points) to 2.0 min (20 atoms, 165 k-points, cell with vacuum) on 16 vCPUs (AMD EPYC), summing to 7.5 min.", "r²SCAN single point, with its SCF unconverged (32 atoms, 130 k-points, spin-polarised, cell with vacuum): 27 min on 16 vCPUs (AMD EPYC).", "r²SCAN single point (32 atoms, 130 k-points, spin-polarised, cell with vacuum): 23 min on 32 vCPUs (AMD EPYC).", "Together these used 24 vCPU-hours.", "These runs were for 4 cuts of its faces together."]}}